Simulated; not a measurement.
{"formula": "CeO2", "space_group": "Fm-3m", "property": "doping limits", "method": {"name": "r²SCAN supercells of the charged native defects, at one k-point, corrected for their size, and set against HSE06's band edges, with the energies of some that come near setting a limit from a larger supercell of 117 atoms", "program": "VASP 6.6.1, with our DFT code for the band edges and the permittivity, and pydefect 0.10.1 for the correction", "known_error": "Where two crystals' limits differed by 0.75 eV or more, the one with the lower value had reached the higher measured carrier density in 26 of 26 p-type pairs, mostly against three oxides, and 36 of 47 n-type ones, and in wide gaps the limits can be too hopeful by 0.7 eV or more."}, "notes": ["The limits are from vacancies of Ce and O; interstitial Ce and O; the antisites O on Ce and Ce on O. Net charges are in brackets, with any spin. With its electrons paired, each is taken at its usual charges, or, if it has none, at growing charges of both signs, up to one that is too great for it, and beyond 4 only as far as its ions' full charges lead. Unpaired electrons are tried where one of those states has a level for them. A listed state needn't be the defect's stable one anywhere in the gap, and at a high charge may include carriers that the host traps beside it. The supercell has 60 atoms, and its images lie 10.2 Å apart. There, at one mean-value k-point, away from Γ, VASP relaxed 34 defect structures with PBEsol, and then, with r²SCAN, each defect's best at each charge that it held. A relaxation stops, often at its first step in the second functional, once it is predicted to gain under 4 meV more in the first or 8 meV in the second, and that gain is counted. One that runs out of steps may have up to 50 meV left. The size correction (after Kumagai and Oba) uses a static permittivity of 29.", "A limit is the Fermi level at which the first of these native defects costs nothing, and says nothing of whether a dopant dissolves or is shallow.", "Aligned by the mean electrostatic potential, HSE06's valence-band top lies 0.56 eV below r²SCAN's, and its conduction-band bottom 0.79 eV above r²SCAN's, whose gap is 2.16 eV with the supercell's settings. HSE06 can make a gap this wide too narrow, and both limits too hopeful. In our tests the limits were up to 0.7 eV too hopeful in main-group oxides and nitrides, and the gaps fell shortest in salts, while those of titanates and a tantalate were about right. The chemical potentials are bounded by the crystal's competing phases, calculated in our DFT code with r²SCAN at 0 K, and by O₂ at 1000 K and 1 bar, with free energies from CODATA and the NIST-JANAF tables. Any lower form of its own formula is ignored.", "The remaining notes are on the crystal's structure and ground state.", "The gap in r²SCAN is typically 20 to 30% too narrow, by our tests."], "caution": "Some of these results are doubtful; see the notes after them.", "values": {"host_band_gap_eV": 3.51, "p_type_limit_above_valence_band_eV": 1.55, "n_type_limit_below_conduction_band_eV": -0.86, "growth_for_these_limits": "the best for each doping", "are_only_lower_bounds": true}, "structure": {"cell": {"a": 5.438}, "sites": [["Ce", "4a", 0, 0, 0], ["O", "8c", 0.25, 0.25, 0.25]], "relaxed_in": "r²SCAN", "starting_structure": "a measured one from the Crystallography Open Database"}, "ground_state": {"method": "r²SCAN", "program": "our DFT code", "energy_above_hull_meV_per_atom": 0, "magnetic_order": "none"}, "notes_on_the_results": {"notes": ["With r²SCAN, VASP also relaxed the defects that come within 0.2 eV of setting a limit in a larger supercell, of 117 atoms whose images lie 12.8 Å apart, and corrected them likewise. That changed their energies by −0.03 eV for the O vacancy (2+), +0.33 eV for the Ce vacancy (4−) and +0.43 eV for O on Ce (6−). The results include those changes, while the structures and the other defects' energies are the first cell's. The first cell alone gave a p-type limit of 1.53 eV and an n-type limit of −0.78 eV. In our tests, doubling the cell once more moved such defects' pinning levels by 0.03 eV on average, either way, and by 0.16 at most.", "p-type limit: 1.55 eV, counted from the valence-band top into the gap. With the Fermi level there, the O vacancy (2+) costs nothing. This is in the growth that favours p-type doping most, with chemical potentials, counted from the elements at 0 K, of −8.95 eV for Ce and −1.10 eV for O, in equilibrium with O₂ gas at 1000 K and 1 bar.", "In that growth, with the Fermi level at the valence-band top, the formation energies, in the order in which the donors would pin it, are −3.09 eV for the O vacancy (2+), −4.05 eV for Ce on O (6+), −0.73 eV for interstitial Ce (4+), 1.63 eV for interstitial Ce (3+, spin 1/2), 6.67 eV for O on Ce (3+, spin 3/2), 7.23 eV for O on Ce (2+, spin 1) and 7.88 eV for O on Ce (+, spin 3/2). Around the O vacancy (2+), its 4 nearest Ce (at first 2.35 Å away) move about 0.15 Å outwards, and its 6 nearest O (at first 2.72 Å away) move about 0.2 Å inwards.", "n-type limit: −0.86 eV, counted from the conduction-band bottom into the gap, and so inside the band. Only with the Fermi level there would the Ce vacancy (4−) cost nothing. This is in the growth that favours n-type doping most, with chemical potentials, counted from the elements at 0 K, of −4.66 eV for Ce and −3.25 eV for O, in equilibrium with solid Ce₁₁O₂₀ from the Materials Project.", "In that growth, with the Fermi level at the conduction-band bottom, the formation energies, in the order in which the acceptors would pin it, are 3.43 eV for the Ce vacancy (4−), 6.14 eV for O on Ce (6−), 2.27 eV for interstitial O (2−), 7.03 eV for O on Ce (5−, spin 1/2), 7.44 eV for O on Ce (4−), 5.70 eV for the Ce vacancy (3−, spin 1/2), 9.74 eV for O on Ce (3−, spin 1/2), 4.01 eV for interstitial O (−, spin 1/2), 10.54 eV for O on Ce (2−) and 12.43 eV for O on Ce (−, spin 1/2). Around the Ce vacancy (4−), its 8 nearest O (at first 2.35 Å away) move about 0.2 Å outwards.", "O on Ce (4+) is left out, since it doesn't hold that charge here, and takes electrons from the valence band or from distant atoms. Ce on O (2+), Ce on O (4+), Ce on O (5+), interstitial O (3−), Ce on O (2−) and Ce on O (−) are left out, since each doesn't hold that charge here, and gives electrons to the conduction band or to distant atoms. Whether a defect holds a charge was tested only in PBEsol or r²SCAN, so a state that is left out might be held with the Fermi level between r²SCAN's band edge and HSE06's. The n-type limit lies beyond r²SCAN's own band edge, so such a state could pin the Fermi level sooner. Far inside a band, a charge state that wasn't calculated can form first. So may one that the defect doesn't hold at the band's edge. Such a limit can therefore be too hopeful, by up to about 1 eV.", "A self-trapped electron in the perfect crystal, which isn't counted here, costs nothing with the Fermi level 0.26 eV below the conduction-band bottom, so by this method it pins the Fermi level there first."]}, "run_times": {"this_property": ["Our DFT code, r²SCAN single point (3 atoms, 6×6×6 k-mesh): 2 s on 4 vCPUs (AMD EPYC).", "Our DFT code, HSE06 single point with band energies (3 atoms, 6×6×6 k-mesh, bands at 4 k-points): 15 s on 16 vCPUs (AMD EPYC).", "Our DFT code, r²SCAN single point with band energies (3 atoms, 432 k-points, bands at 4 k-points): 3 s on 4 vCPUs (AMD EPYC).", "Our DFT code, r²SCAN DFPT Γ-point phonons, permittivity and Born charges with their ground state (3 atoms, 7×7×7 k-mesh, 8×8×8 k-mesh for the field's response in a reduced basis, 12×12×12 k-mesh for the sum of the electric susceptibility): 41 s on 4 vCPUs (AMD EPYC).", "pydefect, finite-size charge corrections, 59 runs: 1 to 4 s each on 4 vCPUs, summing to 2.0 min.", "Its runs, timed or not, include those on the perfect crystal, and any on an element, but not those behind its hull of competing phases."]}}